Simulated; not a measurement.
{"formula": "La2Ir2Al", "space_group": "C2/c", "property": "electric field gradients and quadrupole couplings", "method": {"name": "r²SCAN", "program": "dft", "known_error": "These runs use's own PAW data, which differ from the ground state's."}, "notes": ["The gradients are for atoms at rest. Vzz is the tensor's principal value of largest size. A coupling is the size of eQVzz/h, for the isotope's tabulated quadrupole moment Q (Stone, IAEA, INDC(NDS)-0833, 2021).", "Spin–orbit coupling is left out, which can move the gradients at and beside Ir. In our tests it moved some heavy elements' by next to nothing, and Bi's in Bi₂Se₃ by over half."], "caution": "Some of these results are doubtful; see the notes after them.", "structure": {"cell": {"a": 10.195, "b": 5.772, "c": 7.816, "beta": 103.38}, "sites": [["La", "8f", 0.1472, 0.1454, 0.1475], ["Ir", "8f", 0.1321, 0.3646, 0.5065], ["Al", "4e", 0, 0.613, 0.25]], "relaxed_in": "r²SCAN", "starting_structure": "a calculated one from the Alexandria database"}, "values": {"sites": {"La": {"Vzz_1e21_V_per_m2": 14.1, "asymmetry": 0.97, "isotope": "139La", "quadrupole_coupling_size_MHz": 70.4, "highest_NQR_line_MHz": 13.6}, "Ir": {"Vzz_1e21_V_per_m2": 36.3, "asymmetry": 0.85, "Vzz_axis": "at 85° to its shortest bond (to Al)", "isotope": "191Ir", "quadrupole_coupling_size_MHz": 717, "highest_NQR_line_MHz": 399}, "Al": {"Vzz_1e21_V_per_m2": -2.16, "asymmetry": 0.45, "isotope": "27Al", "quadrupole_coupling_size_MHz": 7.66, "highest_NQR_line_MHz": 2.22}}}, "ground_state": {"method": "r²SCAN", "program": "dft", "energy_above_hull_meV_per_atom": 0, "magnetic_order": "none"}, "notes_on_the_results": {"notes": ["By Löwdin's projections in the DFT code, Ir's d orbitals hold 8.12 electrons, and dxy + dx²−y² − (dxz + dyz)/2 − dz² is −0.11, with z along the axis of Vzz. These counts move charge from anions to cations, so they compare only between sites with like neighbours, and to about 0.03 electron. A positive imbalance makes Vzz more positive, but uneven p orbitals, which aren't counted, often outweigh it.", "The gradient at Ir is less sure than the known error says.", "At La and Al, a coarser mesh of k-points may change the gradient by up to a quarter, or by 0.04 × 10²¹ V/m² where it is small.", "Where the asymmetry is near 1, Vzz's sign and axis say little."]}, "run_times": {"this_property": ["r²SCAN single point with electric field gradients (10 atoms, 1,764 k-points): 52 s on 16 vCPUs (Intel Xeon).", "r²SCAN single point with electric field gradients on a coarser k-mesh as a check (10 atoms, 847 k-points): 3.5 min on 4 vCPUs (Intel Xeon).", "r²SCAN single point (10 atoms, 400 k-points): 20 s on 16 vCPUs (AMD EPYC).", "Together these used 33 vCPU-minutes."]}}